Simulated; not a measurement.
{"formula": "Mg2Rh", "space_group": "Cmcm", "property": "optical response and colour of a metal", "method": {"name": "r²SCAN", "program": "dft", "known_error": "In our tests on 21 metals, its reflectance near 633 nm missed the measured one by 4 percentage points in the median, but by 19 to 28 in copper, TiN and AuAl₂, and in an earlier test by 38 in VN."}, "notes": ["The spectrum is that of independent particles, without local fields or spin–orbit coupling. The free electrons' damping isn't calculated, but taken as 0.1 eV. The transitions between bands are smeared by 0.1 eV, and their lifetimes, which would smooth peaks and dips, are left out.", "A reflectance is a flat surface's at normal incidence, and the colour is that of its mirror reflection in daylight. They and ε are means over polarisations. The film is free-standing and has that mean ε, and the sunlight is AM1.5G. The sphere is far smaller than the wavelength, and a value for a range is a mean over photon energy.", "The lowest plasmon is taken as the first energy at which ε₁ rises through zero with an ε₂ under 2, or under 5 if that zero is sharp. The strongest peak of energy loss can lie far higher. Over 8 eV ε₁ often grazes zero, so the plasmon can be many eV wide, and another zero could have counted. Its energy hasn't been tested against measurement."], "caution": "The crystal's structure or ground state is in some doubt; see the notes after the results.", "structure": {"cell": {"a": 3.207, "b": 13.604, "c": 4.482}, "sites": [["Mg", "4c", 0, 0.0635, 0.25], ["Mg", "4c", 0, 0.7439, 0.25], ["Rh", "4c", 0, 0.399, 0.25]], "relaxed_in": "r²SCAN", "starting_structure": "a calculated one from the Alexandria database"}, "values": {"unscreened_plasma_energy_of_free_electrons_eV": 4.82, "least_unscreened_plasma_energy_over_polarisations_eV": 3.79, "polarisation_of_plasmon_and_onset": "along c", "lowest_plasmon_eV": 13.36, "interband_onset_eV": null, "reflectance_percent": {"450 nm": 47, "550 nm": 56, "633 nm": 62, "650 nm": 63}, "permittivity_at_633_nm": {"ε1": -8.0, "ε2": 17}, "interband_ε2": {"0.5 eV": 20, "0.75 eV": 22, "1 eV": 35, "1.25 eV": 31, "1.5 eV": 27, "2 eV": 15, "3 eV": 10, "5 eV": 4.3}, "plasmonic_quality_−ε1/ε2_at_633_nm": 0.48, "colour_CIELAB": {"L*": 80, "a*": 2, "b*": 9, "C*": 10}, "sunlight_absorbed_by_an_opaque_piece_percent": 40, "daylight_through_a_10_nm_film_percent": 32, "width_of_hyperbolic_range_eV": 0.0, "absorption_of_a_small_sphere_in_water_um2_per_um3": {"400 to 700 nm": 21, "700 to 1350 nm": 4.7}, "mean_interband_ε2_from_800_to_2500_nm": 28}, "ground_state": {"method": "r²SCAN", "program": "dft", "energy_above_hull_meV_per_atom": 31, "magnetic_order": "none"}, "notes_on_the_results": {"notes": ["The free electrons' plasma energy is 4.82 eV (3.8 along a, 4.8 along b and 5.7 along c). The plasmon is given for light polarised along c, where the crystal conducts best. That polarisation's ε₁ first rises through zero at 7.44 eV, but with an ε₂ of 3.0 that is too damped to count as a plasmon. With such a loss a zero counts only if its width is under a fifth of its energy, and this one's width is more than that energy. The lowest zero that is sharp, or has little loss, is the plasmon at 13.36 eV.", "Up to 8 eV, the mean ε₂ of the transitions between bands has a local peak of 35 at 1.1 eV. For light polarised along c, the ε₂ of the transitions between bands is already over 1 at 0.3 eV, the lowest energy that is looked at, so no onset is given. A clear window, in which it stays under 1 just above the plasmon, is looked for only where the plasmon lies under 5 eV.", "At 633 nm, by axis, ε is −2.5 + 18i along a, −10 + 18i along b and −11 + 14i along c. Depending on the polarisation, it reflects 55% along a, 65% along b and 67% along c, a contrast of 13 points by the unrounded values.", "The absorption of a small sphere of it in water has no strong, clear peak between 0.5 and 5 eV, but rises to 124 μm² per μm³ by 5 eV. The sphere's plasmon needs ε₁ near −3.5 and a small ε₂.", "From 2.72 eV to 3.76 eV, ε₁ is negative for one polarisation and positive for another, and that is the widest of several such stretches. But to count as hyperbolic it has to be larger in size than ε₂ in both, and no such range is 0.05 eV wide. Within that stretch it comes nearest at 3.48 eV, where ε is 2.9 + 10i along a, −2.2 + 9.3i along b and −3.6 + 9.6i along c.", "The remaining notes are on the crystal's structure and ground state.", "The crystal lies 31 meV per atom above another structure of this formula, one from the Materials Project in space group I4/mmm."]}, "run_times": {"this_property": ["r²SCAN single point with independent-particle optics (6 atoms, 640 k-points, 320-point k-mesh for the optics, 78 bands, k·p interpolation between the k-points): 57 s on 4 vCPUs (AMD EPYC)."]}}